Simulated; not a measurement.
{"series": "Guests on Ga's site in GaN (P6_3mc)", "what_changes": "the guest", "about": "These values are gathered from the members' own records, and the series may have further members that aren't given here. A pair of members is compared in the methods that have both. The methods disagree on it if two put it in opposite orders, each by more than any stated margin, and it's otherwise too close to tell if one is within that margin. Signs are counted likewise. A percentage is null where the mean size is within the margin. Agreement between methods doesn't show that they're right.", "quantities": [{"quantity": "the donor level, at which it stops being positive, in eV below the conduction-band bottom", "methods_and_checks": ["Each member is one guest atom in a supercell at one k-point, corrected for the cell's size, and usually by a larger cell in r²SCAN, which in narrow gaps has four. With VASP its structures were searched for in PBEsol and relaxed in r²SCAN, with rVV10 where that is named. The hybrids HSE06 and DD-RSH-CAM, in our DFT code, start mainly from those and from each other's, and r²SCAN's levels are set against HSE06's band edges, so the three aren't independent. Spin–orbit coupling is left out. Where an element has several sites, members may be on different ones. A value that isn't settled is left out, and the members' own records have further doubts. On 104 measured levels r²SCAN was 14% of the gap off on average, which passed our mark. It missed on 3d metals on a site and in Ge. On 105 measured levels HSE06 was 13% of the gap off on average, which passed our mark. It missed on 3d metals on a site, on interstitials and in Ge. On 98 measured levels DD-RSH-CAM was 16% of the gap off on average, which passed our mark. It missed on 3d metals on a site, on interstitials, in Ge, on single acceptors, on interstitial hydrogen and on 3d metals. The tests of the method as it's run here weren't blind: the calculation, and our rules for which values count, were refined after results on those cases had been seen, though nothing was fitted to them. In earlier blind tests against measurement, all three passed our mark on hydrogen and missed it on single donors, and r²SCAN passed it on 3d metals and missed it on single acceptors. A level in the gap is never negative, so the tally of signs says nothing here."], "members": [{"member": "Li", "note": "None is counted, though there may be one, in r²SCAN. It isn't settled in HSE06 and DD-RSH-CAM."}, {"member": "Be", "note": "None is counted, though there may be one, in each method. In DD-RSH-CAM a state came from a start with a further trapped hole, which r²SCAN wasn't given."}, {"member": "B", "note": "It rests on a trapped carrier's orbital in r²SCAN.", "r²SCAN": 3.1, "HSE06": 3.05, "DD-RSH-CAM": 2.89}, {"member": "C", "note": "A hydrogen-like model gives it in each method.", "r²SCAN": 0.03, "HSE06": 0.03, "DD-RSH-CAM": 0.03}, {"member": "Na", "note": "It isn't settled in r²SCAN.", "HSE06": 2.65, "DD-RSH-CAM": 2.62}, {"member": "Mg", "note": "None is counted, though there may be one, in r²SCAN and HSE06. In DD-RSH-CAM a state came from a start with a further trapped hole, which r²SCAN wasn't given.", "DD-RSH-CAM": 3.54}, {"member": "Al", "note": "None was found in each method."}, {"member": "Si", "note": "A hydrogen-like model gives it in each method.", "r²SCAN": 0.03, "HSE06": 0.03, "DD-RSH-CAM": 0.03}, {"member": "P", "note": "A hydrogen-like model gives it in each method.", "r²SCAN": 0.03, "HSE06": 0.03, "DD-RSH-CAM": 0.03}, {"member": "K", "r²SCAN": 2.33, "HSE06": 2.43, "DD-RSH-CAM": 2.39}, {"member": "Ca", "note": "None is counted, though there may be one, in r²SCAN.", "HSE06": 3.05, "DD-RSH-CAM": 3.04}, {"member": "Sc", "note": "None was found in each method."}, {"member": "Ti", "note": "It rests on a trapped carrier's orbital in r²SCAN.", "r²SCAN": 0.29, "HSE06": 0.22, "DD-RSH-CAM": 0.37}, {"member": "V", "r²SCAN": 1.22, "HSE06": 1.5, "DD-RSH-CAM": 1.94}, {"member": "Cr", "r²SCAN": 0.84, "HSE06": 1.19, "DD-RSH-CAM": 1.7}, {"member": "Mn", "r²SCAN": 1.85, "HSE06": 2.33, "DD-RSH-CAM": 2.87}, {"member": "Fe", "r²SCAN": 2.68, "HSE06": 3.19, "DD-RSH-CAM": 3.55}, {"member": "Co", "note": "None is counted, though there may be one, in DD-RSH-CAM.", "r²SCAN": 2.5, "HSE06": 3.11}, {"member": "Ni", "note": "None was found in HSE06. None is counted, though there may be one, in r²SCAN. It isn't settled in DD-RSH-CAM. It has no larger supercell."}, {"member": "Cu", "r²SCAN": 2.52, "HSE06": 2.88, "DD-RSH-CAM": 3.3}, {"member": "Zn", "note": "None is counted, though there may be one, in r²SCAN and HSE06. In DD-RSH-CAM a state came from a start with a further trapped hole, which r²SCAN wasn't given.", "DD-RSH-CAM": 3.46}, {"member": "Ge", "note": "A hydrogen-like model gives it in each method.", "r²SCAN": 0.03, "HSE06": 0.03, "DD-RSH-CAM": 0.03}, {"member": "Sr", "note": "It isn't settled in r²SCAN.", "HSE06": 2.95, "DD-RSH-CAM": 2.91}, {"member": "Y", "note": "None was found in each method."}, {"member": "Zr", "note": "A hydrogen-like model gives it in each method.", "r²SCAN": 0.03, "HSE06": 0.03, "DD-RSH-CAM": 0.03}, {"member": "Nb", "r²SCAN": 0.12, "HSE06": 0.17, "DD-RSH-CAM": 0.24}, {"member": "Ru", "note": "It rests on a trapped carrier's orbital in r²SCAN.", "r²SCAN": 0.86, "HSE06": 0.75, "DD-RSH-CAM": 0.87}, {"member": "Rh", "r²SCAN": 1.57, "HSE06": 1.76, "DD-RSH-CAM": 1.99}, {"member": "Pd", "r²SCAN": 2.42, "HSE06": 2.69, "DD-RSH-CAM": 2.93}, {"member": "Ag", "r²SCAN": 2.37, "HSE06": 2.52, "DD-RSH-CAM": 2.47}, {"member": "Cd", "note": "None was found in r²SCAN. None is counted, though there may be one, in HSE06.", "DD-RSH-CAM": 3.25}, {"member": "In", "note": "None was found in each method."}, {"member": "Sn", "note": "A hydrogen-like model gives it in each method.", "r²SCAN": 0.03, "HSE06": 0.03, "DD-RSH-CAM": 0.03}, {"member": "Sb", "r²SCAN": 0.42, "HSE06": 0.48, "DD-RSH-CAM": 0.46}, {"member": "Ba", "r²SCAN": 2.54, "HSE06": 2.73, "DD-RSH-CAM": 2.67}, {"member": "La", "r²SCAN": 2.87, "HSE06": 3.15, "DD-RSH-CAM": 3.16}, {"member": "Ce", "r²SCAN": 0.92, "HSE06": 1.18, "DD-RSH-CAM": 1.06}, {"member": "Gd", "note": "None was found in each method. Its 4f electrons are held in the core."}, {"member": "Er", "note": "None was found in each method. Its 4f electrons are held in the core."}, {"member": "Hf", "note": "A hydrogen-like model gives it in each method.", "r²SCAN": 0.03, "HSE06": 0.03, "DD-RSH-CAM": 0.03}, {"member": "Re", "r²SCAN": 0.33, "HSE06": 0.35, "DD-RSH-CAM": 0.4}, {"member": "Ir", "r²SCAN": 1.19, "HSE06": 1.29, "DD-RSH-CAM": 1.4}, {"member": "Pt", "r²SCAN": 2.06, "HSE06": 2.24, "DD-RSH-CAM": 2.46}, {"member": "Au", "r²SCAN": 2.21, "HSE06": 2.38, "DD-RSH-CAM": 2.38}, {"member": "Hg", "note": "None was found in r²SCAN.", "HSE06": 3.02, "DD-RSH-CAM": 3.05}, {"member": "Bi", "r²SCAN": 1.25, "HSE06": 1.2, "DD-RSH-CAM": 1.13}], "agreement": {"margin": 0.05, "all methods": {"on_each_member's_sign": {"agree": 27, "disagree": 0, "too_close_to_tell": 7}, "on_each_pair's_order": {"agree": 489, "disagree": 22, "too_close_to_tell": 46}}, "HSE06 against DD-RSH-CAM": {"on_each_member's_sign": {"agree": 26, "disagree": 0, "too_close_to_tell": 7}, "on_each_pair's_order": {"agree": 474, "disagree": 12, "too_close_to_tell": 42}, "mean_difference": -0.0879, "mean_absolute_difference_as_percent_of_the_mean_size": 7.5, "mean_absolute_difference_in_changes_between_members_as_percent_of_their_mean_size": 13.4}, "r²SCAN against DD-RSH-CAM": {"on_each_member's_sign": {"agree": 22, "disagree": 0, "too_close_to_tell": 7}, "on_each_pair's_order": {"agree": 356, "disagree": 17, "too_close_to_tell": 33}, "mean_difference": -0.23, "mean_absolute_difference_as_percent_of_the_mean_size": 17.1, "mean_absolute_difference_in_changes_between_members_as_percent_of_their_mean_size": 24.5}}}, {"quantity": "formation energy from the elements at 0 K, with the Fermi level in mid-gap, in eV", "methods_and_checks": ["The guest comes from its element at 0 K, and any atom that it replaces returns to its own, so no compound limits their chemical potentials. The Fermi level is in the middle of HSE06's gap, and each method has its own lowest charge there. The elements have r²SCAN's structures and magnetic orders in each method, but for weak moments and moves worth under 0.05 eV, and any change that r²SCAN found in a larger supercell is added in each. Unless it's noted otherwise, the r²SCAN and rev-vdW-DF2 values are VASP's, shifted by our DFT code's difference from it on single points in r²SCAN. The HSE06 value comes from the same code and supercells as its levels, with no dispersion forces. The rev-vdW-DF2 value comes from single points in VASP on r²SCAN's structures and spins, at each charge within 0.5 eV of the lowest in r²SCAN. HSE06's and rev-vdW-DF2's formation energies haven't been checked against measurements."], "members": [{"member": "Li", "r²SCAN": 2.9, "rev-vdW-DF2": 2.62}, {"member": "Be", "note": "In DD-RSH-CAM a state came from a start with a further trapped hole, which r²SCAN wasn't given.", "r²SCAN": 0.34, "HSE06": 0.42, "rev-vdW-DF2": 0.0}, {"member": "B", "r²SCAN": 0.6, "HSE06": 0.58, "rev-vdW-DF2": 0.14}, {"member": "C", "r²SCAN": 4.52, "HSE06": 4.43, "rev-vdW-DF2": 3.81}, {"member": "Na", "r²SCAN": 4.39, "HSE06": 4.62, "rev-vdW-DF2": 4.28}, {"member": "Mg", "note": "In DD-RSH-CAM a state came from a start with a further trapped hole, which r²SCAN wasn't given.", "r²SCAN": 0.31, "HSE06": 0.46, "rev-vdW-DF2": 0.24}, {"member": "Al", "r²SCAN": -1.92, "HSE06": -1.86, "rev-vdW-DF2": -1.92}, {"member": "Si", "r²SCAN": -1.75, "HSE06": -1.78, "rev-vdW-DF2": -1.77}, {"member": "P", "r²SCAN": 0.26, "HSE06": 0.13, "rev-vdW-DF2": 0.27}, {"member": "K", "note": "The charge in mid-gap is −1 in r²SCAN, −2 in HSE06.", "r²SCAN": 6.42, "HSE06": 6.88}, {"member": "Ca", "r²SCAN": 1.25, "HSE06": 1.47, "rev-vdW-DF2": 1.06}, {"member": "Sc", "note": "HSE06's value rests on elemental Sc, and a hybrid is poorly suited to a metal with partly filled d bands.", "r²SCAN": -1.97, "HSE06": -1.99, "rev-vdW-DF2": -1.89}, {"member": "Ti", "note": "HSE06's value rests on elemental Ti, and a hybrid is poorly suited to a metal with partly filled d bands.", "r²SCAN": -2.18, "HSE06": -2.22, "rev-vdW-DF2": -2.02}, {"member": "V", "note": "HSE06's value rests on elemental V, and a hybrid is poorly suited to a metal with partly filled d bands.", "r²SCAN": -0.42, "HSE06": -0.79, "rev-vdW-DF2": -0.13}, {"member": "Cr", "note": "HSE06's value rests on elemental Cr, and a hybrid is poorly suited to a magnetic metal.", "r²SCAN": 0.53, "HSE06": 0.77, "rev-vdW-DF2": 0.69}, {"member": "Mn", "note": "The charge in mid-gap is 0 in r²SCAN, −1 in HSE06, +1 in rev-vdW-DF2. HSE06's value rests on elemental Mn, and a hybrid is poorly suited to a magnetic metal.", "r²SCAN": 1.32, "HSE06": 1.14, "rev-vdW-DF2": 1.69}, {"member": "Fe", "note": "HSE06's value rests on elemental Fe, and a hybrid is poorly suited to a magnetic metal.", "r²SCAN": 1.6, "HSE06": 1.12, "rev-vdW-DF2": 2.02}, {"member": "Co", "note": "The charge in mid-gap is 0 in r²SCAN, −1 in HSE06, 0 in rev-vdW-DF2. HSE06's value rests on elemental Co, and a hybrid is poorly suited to a magnetic metal.", "r²SCAN": 2.67, "HSE06": 1.93, "rev-vdW-DF2": 3.08}, {"member": "Ni", "note": "HSE06's value rests on elemental Ni, and a hybrid is poorly suited to a magnetic metal. It has no larger supercell.", "r²SCAN": 2.86, "HSE06": 2.55, "rev-vdW-DF2": 3.16}, {"member": "Cu", "r²SCAN": 4.17, "HSE06": 4.06, "rev-vdW-DF2": 4.06}, {"member": "Zn", "note": "In DD-RSH-CAM a state came from a start with a further trapped hole, which r²SCAN wasn't given.", "r²SCAN": 1.8, "HSE06": 1.84, "rev-vdW-DF2": 1.72}, {"member": "Ge", "r²SCAN": 0.46, "HSE06": 0.36, "rev-vdW-DF2": 0.46}, {"member": "As", "r²SCAN": 2.42, "HSE06": 2.25, "rev-vdW-DF2": 2.4}, {"member": "Sr", "r²SCAN": 2.71, "HSE06": 2.91, "rev-vdW-DF2": 2.52}, {"member": "Y", "note": "HSE06's value rests on elemental Y, and a hybrid is poorly suited to a metal with partly filled d bands.", "r²SCAN": -0.93, "HSE06": -0.88, "rev-vdW-DF2": -0.85}, {"member": "Zr", "note": "HSE06's value rests on elemental Zr, and a hybrid is poorly suited to a metal with partly filled d bands.", "r²SCAN": -1.89, "HSE06": -1.86, "rev-vdW-DF2": -1.65}, {"member": "Nb", "note": "HSE06's value rests on elemental Nb, and a hybrid is poorly suited to a metal with partly filled d bands.", "r²SCAN": -0.41, "HSE06": -0.36, "rev-vdW-DF2": -0.18}, {"member": "Mo", "r²SCAN": 1.84, "rev-vdW-DF2": 2.18}, {"member": "Ru", "note": "HSE06's value rests on elemental Ru, and a hybrid is poorly suited to a metal with partly filled d bands.", "r²SCAN": 3.82, "HSE06": 3.56, "rev-vdW-DF2": 3.89}, {"member": "Rh", "note": "The charge in mid-gap is +1 in r²SCAN, 0 in HSE06, +1 in rev-vdW-DF2. HSE06's value rests on elemental Rh, and a hybrid is poorly suited to a metal with partly filled d bands.", "r²SCAN": 4.82, "HSE06": 4.56, "rev-vdW-DF2": 4.79}, {"member": "Pd", "note": "HSE06's value rests on elemental Pd, and a hybrid is poorly suited to a metal with partly filled d bands.", "r²SCAN": 5.22, "HSE06": 5.21, "rev-vdW-DF2": 5.21}, {"member": "Ag", "r²SCAN": 5.89, "HSE06": 6.21}, {"member": "Cd", "r²SCAN": 3.3, "HSE06": 3.44, "rev-vdW-DF2": 3.23}, {"member": "In", "r²SCAN": 1.52, "HSE06": 1.67, "rev-vdW-DF2": 1.67}, {"member": "Sn", "r²SCAN": 1.53, "HSE06": 1.56, "rev-vdW-DF2": 1.53}, {"member": "Sb", "r²SCAN": 3.02, "HSE06": 2.98, "rev-vdW-DF2": 3.11}, {"member": "Ba", "r²SCAN": 4.26, "HSE06": 4.44, "rev-vdW-DF2": 3.97}, {"member": "La", "note": "HSE06's value rests on elemental La, and a hybrid is poorly suited to a metal with partly filled d bands.", "r²SCAN": 0.54, "HSE06": 0.61, "rev-vdW-DF2": 0.63}, {"member": "Ce", "note": "HSE06's value rests on elemental Ce, and a hybrid is poorly suited to a metal with partly filled d bands.", "r²SCAN": -0.37, "HSE06": -0.8, "rev-vdW-DF2": -0.09}, {"member": "Gd", "note": "The 4f electrons of Gd are held in the core, in the metal too, which may move all these values alike by some tenths of an eV. Its 4f electrons are held in the core.", "r²SCAN": -0.55, "HSE06": -0.4, "rev-vdW-DF2": -0.37}, {"member": "Er", "note": "The shift of VASP's values is 0.23 eV upwards. The 4f electrons of Er are held in the core, in the metal too, which may move all these values alike by some tenths of an eV. Its 4f electrons are held in the core.", "r²SCAN": -1.06, "HSE06": -0.87, "rev-vdW-DF2": -0.84}, {"member": "Hf", "note": "HSE06's value rests on elemental Hf, and a hybrid is poorly suited to a metal with partly filled d bands.", "r²SCAN": -2.16, "HSE06": -2.04, "rev-vdW-DF2": -1.86}, {"member": "Ta", "note": "HSE06's value rests on elemental Ta, and a hybrid is poorly suited to a metal with partly filled d bands.", "r²SCAN": -0.84, "HSE06": -0.77, "rev-vdW-DF2": -0.56}, {"member": "W", "note": "HSE06's value rests on elemental W, and a hybrid is poorly suited to a metal with partly filled d bands. The shift of VASP's values is 0.20 eV downwards.", "r²SCAN": 2.14, "HSE06": 2.29, "rev-vdW-DF2": 2.26}, {"member": "Re", "note": "HSE06's value rests on elemental Re, and a hybrid is poorly suited to a metal with partly filled d bands. The shift of VASP's values is 0.23 eV downwards.", "r²SCAN": 3.36, "HSE06": 3.44, "rev-vdW-DF2": 3.61}, {"member": "Ir", "note": "HSE06's value rests on elemental Ir, and a hybrid is poorly suited to a metal with partly filled d bands.", "r²SCAN": 5.36, "HSE06": 5.31, "rev-vdW-DF2": 5.32}, {"member": "Pt", "note": "HSE06's value rests on elemental Pt, and a hybrid is poorly suited to a metal with partly filled d bands.", "r²SCAN": 5.67, "HSE06": 5.64, "rev-vdW-DF2": 5.68}, {"member": "Au", "note": "The charge in mid-gap is 0 in r²SCAN, −1 in HSE06, 0 in rev-vdW-DF2.", "r²SCAN": 6.47, "HSE06": 6.74, "rev-vdW-DF2": 6.24}, {"member": "Hg", "r²SCAN": 4.95, "HSE06": 4.93, "rev-vdW-DF2": 4.71}, {"member": "Pb", "r²SCAN": 3.65, "HSE06": 3.78, "rev-vdW-DF2": 3.67}, {"member": "Bi", "r²SCAN": 4.7, "HSE06": 4.88, "rev-vdW-DF2": 4.53}], "agreement": {"margin": 0.1, "all methods": {"on_each_member's_sign": {"agree": 49, "disagree": 0, "too_close_to_tell": 2}, "on_each_pair's_order": {"agree": 1189, "disagree": 22, "too_close_to_tell": 60}}, "rev-vdW-DF2 against r²SCAN": {"on_each_member's_sign": {"agree": 47, "disagree": 0, "too_close_to_tell": 2}, "on_each_pair's_order": {"agree": 1122, "disagree": 9, "too_close_to_tell": 45}, "mean_difference": 0.0304, "mean_absolute_difference_as_percent_of_the_mean_size": 7.5, "mean_absolute_difference_in_changes_between_members_as_percent_of_their_mean_size": 9.4}, "HSE06 against r²SCAN": {"on_each_member's_sign": {"agree": 49, "disagree": 0}, "on_each_pair's_order": {"agree": 1120, "disagree": 9, "too_close_to_tell": 47}, "mean_difference": 0.00306, "mean_absolute_difference_as_percent_of_the_mean_size": 6.3, "mean_absolute_difference_in_changes_between_members_as_percent_of_their_mean_size": 8.0}}}, {"quantity": "its charge with the Fermi level in mid-gap", "methods_and_checks": ["Each member is one guest atom in a supercell at one k-point, corrected for the cell's size, and usually by a larger cell in r²SCAN, which in narrow gaps has four. With VASP its structures were searched for in PBEsol and relaxed in r²SCAN, with rVV10 where that is named. The hybrids HSE06 and DD-RSH-CAM, in our DFT code, start mainly from those and from each other's, and r²SCAN's levels are set against HSE06's band edges, so the three aren't independent. Spin–orbit coupling is left out. Where an element has several sites, members may be on different ones. A value that isn't settled is left out, and the members' own records have further doubts. On 104 measured levels r²SCAN was 14% of the gap off on average, which passed our mark. It missed on 3d metals on a site and in Ge. On 105 measured levels HSE06 was 13% of the gap off on average, which passed our mark. It missed on 3d metals on a site, on interstitials and in Ge. On 98 measured levels DD-RSH-CAM was 16% of the gap off on average, which passed our mark. It missed on 3d metals on a site, on interstitials, in Ge, on single acceptors, on interstitial hydrogen and on 3d metals. The tests of the method as it's run here weren't blind: the calculation, and our rules for which values count, were refined after results on those cases had been seen, though nothing was fitted to them. In earlier blind tests against measurement, all three passed our mark on hydrogen and missed it on single donors, and r²SCAN passed it on 3d metals and missed it on single acceptors. In the tallies, a charge of 0 or two equal charges count as too close to tell."], "members": [{"member": "Li", "r²SCAN": -2.0}, {"member": "Be", "note": "In DD-RSH-CAM a state came from a start with a further trapped hole, which r²SCAN wasn't given.", "r²SCAN": -1.0, "HSE06": -1.0, "DD-RSH-CAM": -1.0}, {"member": "B", "r²SCAN": 0.0, "HSE06": 0.0, "DD-RSH-CAM": 0.0}, {"member": "C", "r²SCAN": 1.0, "HSE06": 1.0, "DD-RSH-CAM": 1.0}, {"member": "Na", "r²SCAN": -2.0, "HSE06": -2.0, "DD-RSH-CAM": -2.0}, {"member": "Mg", "note": "In DD-RSH-CAM a state came from a start with a further trapped hole, which r²SCAN wasn't given.", "r²SCAN": -1.0, "HSE06": -1.0, "DD-RSH-CAM": -1.0}, {"member": "Al", "r²SCAN": 0.0, "HSE06": 0.0, "DD-RSH-CAM": 0.0}, {"member": "Si", "r²SCAN": 1.0, "HSE06": 1.0, "DD-RSH-CAM": 1.0}, {"member": "P", "r²SCAN": 2.0, "HSE06": 2.0, "DD-RSH-CAM": 2.0}, {"member": "K", "r²SCAN": -1.0, "HSE06": -2.0, "DD-RSH-CAM": -1.0}, {"member": "Ca", "r²SCAN": -1.0, "HSE06": -1.0, "DD-RSH-CAM": -1.0}, {"member": "Sc", "r²SCAN": 0.0, "HSE06": 0.0, "DD-RSH-CAM": 0.0}, {"member": "Ti", "r²SCAN": 1.0, "HSE06": 1.0, "DD-RSH-CAM": 1.0}, {"member": "V", "r²SCAN": 1.0, "HSE06": 1.0, "DD-RSH-CAM": 0.0}, {"member": "Cr", "r²SCAN": 1.0, "HSE06": 1.0, "DD-RSH-CAM": 1.0}, {"member": "Mn", "r²SCAN": 0.0, "HSE06": -1.0, "DD-RSH-CAM": -1.0}, {"member": "Fe", "r²SCAN": 0.0, "HSE06": 0.0, "DD-RSH-CAM": 0.0}, {"member": "Co", "r²SCAN": 0.0, "HSE06": -1.0, "DD-RSH-CAM": -1.0}, {"member": "Ni", "note": "It has no larger supercell.", "r²SCAN": 0.0, "HSE06": 0.0}, {"member": "Cu", "r²SCAN": -1.0, "HSE06": -1.0, "DD-RSH-CAM": -1.0}, {"member": "Zn", "note": "In DD-RSH-CAM a state came from a start with a further trapped hole, which r²SCAN wasn't given.", "r²SCAN": -1.0, "HSE06": -1.0, "DD-RSH-CAM": -1.0}, {"member": "Ge", "r²SCAN": 1.0, "HSE06": 1.0, "DD-RSH-CAM": 1.0}, {"member": "As", "r²SCAN": 2.0, "HSE06": 2.0, "DD-RSH-CAM": 2.0}, {"member": "Sr", "r²SCAN": -1.0, "HSE06": -1.0, "DD-RSH-CAM": -1.0}, {"member": "Y", "r²SCAN": 0.0, "HSE06": 0.0, "DD-RSH-CAM": 0.0}, {"member": "Zr", "r²SCAN": 1.0, "HSE06": 1.0, "DD-RSH-CAM": 1.0}, {"member": "Nb", "r²SCAN": 2.0, "HSE06": 2.0, "DD-RSH-CAM": 2.0}, {"member": "Mo", "r²SCAN": 1.0}, {"member": "Ru", "r²SCAN": 1.0, "HSE06": 1.0, "DD-RSH-CAM": 1.0}, {"member": "Rh", "r²SCAN": 1.0, "HSE06": 0.0, "DD-RSH-CAM": 0.0}, {"member": "Pd", "r²SCAN": 0.0, "HSE06": 0.0, "DD-RSH-CAM": 0.0}, {"member": "Ag", "r²SCAN": -1.0, "HSE06": -1.0, "DD-RSH-CAM": -1.0}, {"member": "Cd", "r²SCAN": -1.0, "HSE06": -1.0, "DD-RSH-CAM": -1.0}, {"member": "In", "r²SCAN": 0.0, "HSE06": 0.0, "DD-RSH-CAM": 0.0}, {"member": "Sn", "r²SCAN": 1.0, "HSE06": 1.0, "DD-RSH-CAM": 1.0}, {"member": "Sb", "r²SCAN": 2.0, "HSE06": 2.0, "DD-RSH-CAM": 2.0}, {"member": "Ba", "r²SCAN": -1.0, "HSE06": -1.0, "DD-RSH-CAM": -1.0}, {"member": "La", "r²SCAN": 0.0, "HSE06": 0.0, "DD-RSH-CAM": 0.0}, {"member": "Ce", "r²SCAN": 1.0, "HSE06": 1.0, "DD-RSH-CAM": 1.0}, {"member": "Gd", "note": "Its 4f electrons are held in the core.", "r²SCAN": 0.0, "HSE06": 0.0, "DD-RSH-CAM": 0.0}, {"member": "Er", "note": "Its 4f electrons are held in the core.", "r²SCAN": 0.0, "HSE06": 0.0, "DD-RSH-CAM": 0.0}, {"member": "Hf", "r²SCAN": 1.0, "HSE06": 1.0, "DD-RSH-CAM": 1.0}, {"member": "Ta", "r²SCAN": 2.0, "HSE06": 2.0, "DD-RSH-CAM": 2.0}, {"member": "W", "r²SCAN": 2.0, "HSE06": 2.0, "DD-RSH-CAM": 2.0}, {"member": "Re", "r²SCAN": 2.0, "HSE06": 2.0, "DD-RSH-CAM": 2.0}, {"member": "Ir", "r²SCAN": 1.0, "HSE06": 1.0, "DD-RSH-CAM": 1.0}, {"member": "Pt", "r²SCAN": 0.0, "HSE06": 0.0, "DD-RSH-CAM": 0.0}, {"member": "Au", "r²SCAN": 0.0, "HSE06": -1.0, "DD-RSH-CAM": 0.0}, {"member": "Hg", "r²SCAN": -1.0, "HSE06": -1.0, "DD-RSH-CAM": -1.0}, {"member": "Pb", "r²SCAN": 1.0, "HSE06": 1.0, "DD-RSH-CAM": 1.0}, {"member": "Bi", "r²SCAN": 1.0, "HSE06": 1.0, "DD-RSH-CAM": 2.0}], "agreement": {"all methods": {"on_each_member's_sign": {"agree": 32, "disagree": 0, "too_close_to_tell": 17}, "on_each_pair's_order": {"agree": 825, "disagree": 0, "too_close_to_tell": 351}}, "HSE06 against r²SCAN": {"on_each_member's_sign": {"agree": 33, "disagree": 0, "too_close_to_tell": 16}, "on_each_pair's_order": {"agree": 847, "disagree": 0, "too_close_to_tell": 329}, "mean_difference": -0.102, "mean_absolute_difference_as_percent_of_the_mean_size": 11.9, "mean_absolute_difference_in_changes_between_members_as_percent_of_their_mean_size": 15.9}, "DD-RSH-CAM against r²SCAN": {"on_each_member's_sign": {"agree": 32, "disagree": 0, "too_close_to_tell": 16}, "on_each_pair's_order": {"agree": 803, "disagree": 0, "too_close_to_tell": 325}, "mean_difference": -0.0625, "mean_absolute_difference_as_percent_of_the_mean_size": 11.9, "mean_absolute_difference_in_changes_between_members_as_percent_of_their_mean_size": 16.7}}}, {"quantity": "the distance from the guest to its nearest atom at that charge, in Å", "methods_and_checks": ["It is VASP's, in the first supercell, after a search in PBEsol, and wasn't checked against measurement. Each functional relaxes from the last one's structure, and stops once it's predicted to gain under 8 meV more (16 in r²SCAN, after its first step), so distances may be a few hundredths of an Å off its own minimum, or still the last one's."], "members": [{"member": "Li", "r²SCAN": 1.99}, {"member": "Be", "note": "In DD-RSH-CAM a state came from a start with a further trapped hole, which r²SCAN wasn't given.", "r²SCAN": 1.81}, {"member": "B", "r²SCAN": 1.65}, {"member": "C", "r²SCAN": 1.56}, {"member": "Na", "r²SCAN": 2.16}, {"member": "Mg", "note": "In DD-RSH-CAM a state came from a start with a further trapped hole, which r²SCAN wasn't given.", "r²SCAN": 2.02}, {"member": "Al", "r²SCAN": 1.88}, {"member": "Si", "r²SCAN": 1.78}, {"member": "P", "r²SCAN": 1.7}, {"member": "K", "r²SCAN": 2.3}, {"member": "Ca", "r²SCAN": 2.2}, {"member": "Sc", "r²SCAN": 2.05}, {"member": "Ti", "r²SCAN": 1.94}, {"member": "V", "r²SCAN": 1.9}, {"member": "Cr", "r²SCAN": 1.88}, {"member": "Mn", "r²SCAN": 1.95}, {"member": "Fe", "r²SCAN": 1.96}, {"member": "Co", "r²SCAN": 1.94}, {"member": "Ni", "note": "It has no larger supercell.", "r²SCAN": 1.94}, {"member": "Cu", "r²SCAN": 1.98}, {"member": "Zn", "note": "In DD-RSH-CAM a state came from a start with a further trapped hole, which r²SCAN wasn't given.", "r²SCAN": 2.01}, {"member": "Ge", "r²SCAN": 1.89}, {"member": "As", "r²SCAN": 1.83}, {"member": "Sr", "r²SCAN": 2.3}, {"member": "Y", "r²SCAN": 2.17}, {"member": "Zr", "r²SCAN": 2.05}, {"member": "Nb", "r²SCAN": 1.96}, {"member": "Mo", "r²SCAN": 1.98}, {"member": "Ru", "r²SCAN": 1.95}, {"member": "Rh", "r²SCAN": 1.98}, {"member": "Pd", "r²SCAN": 2.09}, {"member": "Ag", "r²SCAN": 2.14}, {"member": "Cd", "r²SCAN": 2.18}, {"member": "In", "r²SCAN": 2.09}, {"member": "Sn", "r²SCAN": 2.03}, {"member": "Sb", "r²SCAN": 1.99}, {"member": "Ba", "r²SCAN": 2.41}, {"member": "La", "r²SCAN": 2.28}, {"member": "Ce", "r²SCAN": 2.17}, {"member": "Gd", "note": "Its 4f electrons are held in the core.", "r²SCAN": 2.19}, {"member": "Er", "note": "Its 4f electrons are held in the core.", "r²SCAN": 2.15}, {"member": "Hf", "r²SCAN": 2.03}, {"member": "Ta", "r²SCAN": 1.96}, {"member": "W", "r²SCAN": 1.93}, {"member": "Re", "r²SCAN": 1.94}, {"member": "Ir", "r²SCAN": 2.0}, {"member": "Pt", "r²SCAN": 2.1}, {"member": "Au", "r²SCAN": 2.12}, {"member": "Hg", "r²SCAN": 2.22}, {"member": "Pb", "r²SCAN": 2.12}, {"member": "Bi", "r²SCAN": 2.18}]}, {"quantity": "the acceptor level, at which it turns negative, in eV above the valence-band top", "methods_and_checks": ["Each member is one guest atom in a supercell at one k-point, corrected for the cell's size, and usually by a larger cell in r²SCAN, which in narrow gaps has four. With VASP its structures were searched for in PBEsol and relaxed in r²SCAN, with rVV10 where that is named. The hybrids HSE06 and DD-RSH-CAM, in our DFT code, start mainly from those and from each other's, and r²SCAN's levels are set against HSE06's band edges, so the three aren't independent. Spin–orbit coupling is left out. Where an element has several sites, members may be on different ones. A value that isn't settled is left out, and the members' own records have further doubts. On 104 measured levels r²SCAN was 14% of the gap off on average, which passed our mark. It missed on 3d metals on a site and in Ge. On 105 measured levels HSE06 was 13% of the gap off on average, which passed our mark. It missed on 3d metals on a site, on interstitials and in Ge. On 98 measured levels DD-RSH-CAM was 16% of the gap off on average, which passed our mark. It missed on 3d metals on a site, on interstitials, in Ge, on single acceptors, on interstitial hydrogen and on 3d metals. The tests of the method as it's run here weren't blind: the calculation, and our rules for which values count, were refined after results on those cases had been seen, though nothing was fitted to them. In earlier blind tests against measurement, all three passed our mark on hydrogen and missed it on single donors, and r²SCAN passed it on 3d metals and missed it on single acceptors. A level in the gap is never negative, so the tally of signs says nothing here."], "members": [{"member": "Be", "note": "It rests on a trapped carrier's orbital in r²SCAN. In DD-RSH-CAM a state came from a start with a further trapped hole, which r²SCAN wasn't given.", "r²SCAN": 0.48, "HSE06": 0.32, "DD-RSH-CAM": 0.84}, {"member": "B", "note": "None was found in each method."}, {"member": "C", "note": "None was found in each method."}, {"member": "Na", "note": "It isn't settled in r²SCAN.", "HSE06": 0.84, "DD-RSH-CAM": 1.31}, {"member": "Mg", "note": "It rests on a trapped carrier's orbital in r²SCAN. A spread carrier makes it less sure in HSE06. In DD-RSH-CAM a state came from a start with a further trapped hole, which r²SCAN wasn't given.", "r²SCAN": 0.32, "HSE06": 0.33, "DD-RSH-CAM": 0.69}, {"member": "Al", "note": "None was found in each method."}, {"member": "Si", "note": "None is counted, though there may be one, in each method."}, {"member": "P", "note": "None is counted, though there may be one, in each method."}, {"member": "K", "note": "It isn't settled in r²SCAN.", "HSE06": 1.07, "DD-RSH-CAM": 1.6}, {"member": "Ca", "note": "It rests on a trapped carrier's orbital in r²SCAN.", "r²SCAN": 0.74, "HSE06": 0.42, "DD-RSH-CAM": 0.87}, {"member": "Sc", "note": "None was found in each method."}, {"member": "Ti", "note": "None is counted, though there may be one, in each method."}, {"member": "V", "note": "None is counted, though there may be one, in each method."}, {"member": "Cr", "note": "None was found in r²SCAN.", "HSE06": 3.0, "DD-RSH-CAM": 3.25}, {"member": "Mn", "r²SCAN": 1.96, "HSE06": 1.59, "DD-RSH-CAM": 1.59}, {"member": "Fe", "r²SCAN": 3.04, "HSE06": 2.72, "DD-RSH-CAM": 3.43}, {"member": "Co", "r²SCAN": 1.8, "HSE06": 1.47, "DD-RSH-CAM": 1.74}, {"member": "Ni", "note": "It isn't settled in DD-RSH-CAM. It has no larger supercell.", "r²SCAN": 2.12, "HSE06": 1.71}, {"member": "Cu", "r²SCAN": 1.5, "HSE06": 1.04, "DD-RSH-CAM": 1.13}, {"member": "Zn", "note": "It rests on a trapped carrier's orbital in r²SCAN. In DD-RSH-CAM a state came from a start with a further trapped hole, which r²SCAN wasn't given.", "r²SCAN": 0.57, "HSE06": 0.3, "DD-RSH-CAM": 0.68}, {"member": "Ge", "note": "None was found in each method."}, {"member": "Sr", "note": "It rests on a trapped carrier's orbital in r²SCAN.", "r²SCAN": 0.97, "HSE06": 0.69, "DD-RSH-CAM": 1.14}, {"member": "Y", "note": "None was found in each method."}, {"member": "Zr", "note": "None is counted, though there may be one, in each method."}, {"member": "Nb", "note": "None is counted, though there may be one, in each method."}, {"member": "Mo", "note": "None is counted, though there may be one, in each method."}, {"member": "Ru", "note": "None is counted, though there may be one, in r²SCAN.", "HSE06": 2.92, "DD-RSH-CAM": 3.01}, {"member": "Rh", "r²SCAN": 2.23, "HSE06": 2.02, "DD-RSH-CAM": 2.19}, {"member": "Pd", "r²SCAN": 2.28, "HSE06": 2.06, "DD-RSH-CAM": 2.39}, {"member": "Ag", "note": "It isn't settled in r²SCAN.", "HSE06": 1.23, "DD-RSH-CAM": 1.61}, {"member": "Cd", "r²SCAN": 0.79, "HSE06": 0.51, "DD-RSH-CAM": 0.91}, {"member": "In", "note": "None was found in each method."}, {"member": "Sn", "note": "None was found in each method."}, {"member": "Sb", "note": "None is counted, though there may be one, in each method."}, {"member": "Ba", "r²SCAN": 1.2, "HSE06": 1.02, "DD-RSH-CAM": 1.48}, {"member": "La", "note": "None was found in each method."}, {"member": "Ce", "note": "None was found in HSE06 and DD-RSH-CAM. None is counted, though there may be one, in r²SCAN."}, {"member": "Gd", "note": "None was found in each method. Its 4f electrons are held in the core."}, {"member": "Er", "note": "None was found in each method. Its 4f electrons are held in the core."}, {"member": "Hf", "note": "None is counted, though there may be one, in each method."}, {"member": "Ta", "note": "None is counted, though there may be one, in each method."}, {"member": "W", "note": "None is counted, though there may be one, in each method."}, {"member": "Re", "note": "None is counted, though there may be one, in each method."}, {"member": "Ir", "r²SCAN": 2.64, "HSE06": 2.56, "DD-RSH-CAM": 2.8}, {"member": "Pt", "r²SCAN": 2.46, "HSE06": 2.38, "DD-RSH-CAM": 2.78}, {"member": "Au", "r²SCAN": 1.7, "HSE06": 1.55, "DD-RSH-CAM": 1.93}, {"member": "Hg", "r²SCAN": 0.93, "HSE06": 0.7, "DD-RSH-CAM": 1.1}, {"member": "Bi", "note": "None is counted, though there may be one, in each method."}], "agreement": {"margin": 0.05, "all methods": {"on_each_member's_sign": {"agree": 23, "disagree": 0}, "on_each_pair's_order": {"agree": 226, "disagree": 8, "too_close_to_tell": 14}}, "DD-RSH-CAM against HSE06": {"on_each_member's_sign": {"agree": 22, "disagree": 0}, "on_each_pair's_order": {"agree": 210, "disagree": 4, "too_close_to_tell": 17}, "mean_difference": 0.351, "mean_absolute_difference_as_percent_of_the_mean_size": 25.1, "mean_absolute_difference_in_changes_between_members_as_percent_of_their_mean_size": 17.8}, "r²SCAN against HSE06": {"on_each_member's_sign": {"agree": 18, "disagree": 0}, "on_each_pair's_order": {"agree": 144, "disagree": 1, "too_close_to_tell": 8}, "mean_difference": 0.241, "mean_absolute_difference_as_percent_of_the_mean_size": 18.6, "mean_absolute_difference_in_changes_between_members_as_percent_of_their_mean_size": 14.8}}}]}